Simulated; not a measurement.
{"formula": "AsSe2", "space_group": "C2/m", "property": "surface energy and band edges", "of": {"face": "(0 0 1)", "termination": "Se, with Se at 0.63 Å and As at 1.24 Å beneath it as cut"}, "method": {"name": "r²SCAN+rVV10 on a slab, with HSE06 for the band edges that are marked so", "program": "dft", "known_error": "In our tests on ten faces, ionisation energies were on average 0.4 eV off in HSE06 and 0.8 in r²SCAN, and up to 1.1 and 1.7 too low (MgO), and seven faces' affinities 0.3 and 0.4 eV off on average, and up to 0.9 and 1.2; the surface energy is untested."}, "notes": ["Layers, chains or molecules can stay where the learned potential left them, with forces under the limit, so the outer atoms' moves are unsure.", "The cut breaks no bond between nearest neighbours.", "The slab is bare and stoichiometric. A learned potential (PET-OMat) chose its cut and starting positions, from which r²SCAN+rVV10 relaxed it, with its middle held. A reconstruction may have been missed."], "caution": "The crystal's structure or ground state is in some doubt; see the notes after the results.", "structure": {"cell": {"a": 14.973, "b": 3.851, "c": 5.711, "beta": 111.29}, "sites": [["As", "4i", 0.1567, 0, 0.0564], ["Se", "4i", 0.2096, 0, 0.7109], ["Se", "4i", 0.4726, 0, 0.1706]], "relaxed_in": "r²SCAN+rVV10", "starting_structure": "a calculated one from the Alexandria database", "slab": {"atoms": 24, "thickness_A": 21.3, "surface_cell": {"a": 3.85, "b": 7.73, "gamma": 75.6}}}, "values": {"surface_energy_J_per_m2": 0.17, "cleavage_energy_meV_per_A2": 21.7, "ionisation_energy_eV": 5.17, "electron_affinity_eV": 4.44, "ionisation_energy_hse06_eV": 5.35, "electron_affinity_hse06_eV": 4.24, "gap_at_face_eV": 0.73, "tensile_surface_stress_averaged_over_directions_N_per_m": 0.0, "outer_atoms_move_out_from_slab_middle_A": {"Se": 0.02}}, "ground_state": {"method": "r²SCAN+rVV10", "program": "dft", "energy_above_hull_meV_per_atom": 41, "magnetic_order": "none"}, "notes_on_the_results": {"notes": ["The remaining notes are on the crystal's structure and ground state.", "Another structure of this formula, one from Alexandria in space group C2, lies 26 meV per atom below the crystal.", "At its size, the gap in r²SCAN+rVV10 is typically 20 to 40% too narrow, by our tests, and can be under half the real one."]}, "run_times": {"this_property": ["The learned potential PET-OMat, first guess at the structure, which DFT may not use (6 atoms): 7 s on 4 vCPUs (AMD EPYC).", "The learned potential PET-OMat, screening and relaxations of candidate slabs, 3 runs (at most 128 atoms): from 41 s (1 face) to 3.5 min (14 faces) on 16 vCPUs, summing to 4.9 min.", "r²SCAN+rVV10 relaxation in a fixed cell, 6 runs (cell with vacuum): from 13 s (18 atoms, 18 k-points, 6 steps) to 83 s (42 atoms, 12 k-points, 6 steps) on 16 vCPUs, summing to 5.2 min.", "r²SCAN+rVV10 single point, 9 runs (cell with vacuum): from 13 s (30 atoms, 6 k-points) to 39 s (36 atoms, 20 k-points) on 16 vCPUs, summing to 3.6 min.", "r²SCAN+rVV10 single point, 3 runs (6 atoms): from 20 s (180 k-points) to 22 s (224 k-points) on 4 vCPUs (Intel Xeon), summing to 62 s.", "r²SCAN+rVV10 single point with band energies, 3 runs (cell with vacuum): from 26 s (24 atoms, 32 k-points, bands at 35 k-points) to 1.8 min (36 atoms, 20 k-points, bands at 29 k-points) on 16 vCPUs, summing to 3.4 min.", "r²SCAN+rVV10 single point with band energies (6 atoms, 135 k-points, bands at 1 k-point): 10 s on 4 vCPUs (Intel Xeon).", "HSE06 single point with band energies (6 atoms, 135 k-points, bands at 9 k-points): 22 s on 16 vCPUs (AMD EPYC).", "HSE06 single point, 3 runs (cell with vacuum): from 84 s (18 atoms, 15 k-points) to 2.1 min (24 atoms, 9 k-points) on 16 vCPUs (Intel Xeon), summing to 5.3 min.", "Together these used 6.1 vCPU-hours.", "These runs were for 3 cuts of its faces together."]}}